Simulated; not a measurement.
{"formula": "Li3CuFe3O8", "space_group": "R-3m", "property": "relaxed structure and formation energy", "method": {"name": "r²SCAN+U (U = 2.5 eV on Fe)", "program": "dft", "known_error": "On oxides and halides with a U in our tests, it missed measured formation enthalpies by 0.03 eV per atom and volumes by 1% on average. Its competing phases and elements may have used any of our builds. Put on one zero, their energies agreed within 0.13 meV per atom in nine of ten, but about one magnetic run in fifty ended in another state."}, "notes": ["A learned potential took the relaxation's first steps, and DFT finished it. No distortion of lower symmetry was looked for, except any that an order of spins or orbitals brings, so the crystal may be unstable against one.", "The hull is built from a list of measured and predicted phases of these elements, in the same method. Most of those were relaxed by a learned potential and then loosely by DFT, which in a few left the potential's cell as it was.", "The energies of the metals with a U, and of O₂, F₂ and Cl₂, each have a shift that is fitted to measured formation enthalpies.", "The states at the Fermi level are averaged over about 0.1 eV.", "A label such as O1 counts that element's sites, in the structure's order.", "The formation energy is relative to bcc Li, fcc Cu, Fe's fitted energy and O₂'s fitted energy.", "The relaxed crystal is itself among the listed phases, one from the Materials Project.", "r²SCAN binds monovalent Cu in oxides too weakly against divalent Cu and the metal, by about 0.1 eV for each Cu atom in our test against measurement. So it makes Cu₂O unstable against CuO and Cu, though the real one is stable.", "r²SCAN+U can choose the wrong magnetic order, or give one to a crystal that really has none."], "caution": "Some of these results are doubtful; see the notes after them.", "structure": {"cell": {"a": 5.868, "c": 14.476}, "sites": [["Li", "9d", 0.5, 0, 0.5], ["Cu", "3a", 0, 0, 0], ["Fe", "9e", 0.5, 0, 0], ["O", "6c", 0, 0, 0.2565], ["O", "18h", 0.1595, 0.8405, 0.0733]], "relaxed_in": "r²SCAN+U (U = 2.5 eV on Fe)", "before_relaxation": {"source": "a calculated one from the Materials Project", "space_group": "R-3m", "cell": {"a": 5.918, "c": 14.689}, "sites": [["Li", "9d", 0.5, 0, 0.5], ["Cu", "3a", 0, 0, 0], ["Fe", "9e", 0.5, 0, 0], ["O", "6c", 0, 0, 0.2577], ["O", "18h", 0.1638, 0.8362, 0.0746]]}}, "values": {"formation_energy_eV_per_atom": -1.604, "energy_above_hull_meV_per_atom": 84, "band_gap_eV": 0.0, "states_at_fermi_level_per_eV_per_atom": 0.19, "unenhanced_sommerfeld_coefficient_mJ_per_K2_per_mol_of_atoms": 0.44, "density_g_per_cm3": 4.38, "volume_Å3_per_atom": 9.59, "magnetic_order": "antiferromagnetic", "kind_of_order_is_decided_in_this_method": true, "net_moment_μB_per_formula_unit": 0.0, "dimensions_of_bonding": 3, "is_polar": false, "nearest_neighbours_Å": {"Cu–O": 1.94, "Fe–O": 2.03, "Li–O": 2.14}, "neighbours": {"Li": "6 O at 2.14 Å [LiO₆ octahedron, angles 82 to 98°]", "Cu": "6 O at 1.94 Å [CuO₆ octahedron]", "Fe": "6 O at 2.03 Å [FeO₆ octahedron, angles 82 to 98°]", "O1": "3 Fe at 2.03 Å and 3 Li at 2.14 Å", "O2": "1 Cu at 1.94 Å, 2 Fe at 2.03 Å and 2 Li at 2.14 Å"}, "shortest_distances_of_other_pairs_Å": {"Li–Li": 2.93, "Cu–Fe": 2.93, "Fe–Fe": 2.93, "Li–Cu": 2.95, "Li–Fe": 2.95}, "lowest_mixture_of_other_formulas": [{"formula": "LiFeO2", "space_group": "I4_1/amd", "share_of_atoms": 0.467, "formation_energy_eV_per_atom": -1.949, "structure_is_from": "the Materials Project"}, {"formula": "LiCuO2", "space_group": "P2_1/c", "share_of_atoms": 0.267, "formation_energy_eV_per_atom": -1.354, "structure_is_from": "OQMD"}, {"formula": "LiFe5O8", "space_group": "P4_332", "share_of_atoms": 0.233, "formation_energy_eV_per_atom": -1.789, "structure_is_from": "the Materials Project"}, {"formula": "O2", "share_of_atoms": 0.033}], "energy_above_that_mixture_meV_per_atom": 84}, "notes_on_the_results": {"notes": ["Through its 6 O, Li shares edges with 4 Li, 2 Cu and 4 Fe, and corners with 6 Fe. Through its 6 O, Cu shares edges with 6 Li and 6 Fe. Through its 6 O, Fe shares edges with 4 Li, 2 Cu and 4 Fe, and corners with 6 Li.", "No other structure of this formula was found to lie lower.", "The Cu ions lie on a symmetry axis and, by a rough count from the net moment, may have their d level partly filled, and no run started from a Jahn–Teller distortion that alternates from ion to ion. So r²SCAN+U could have missed a gap that needs such a distortion, or an order of the orbitals or charges.", "Occupations of the d shells' natural orbitals, out of 1 for each spin, with U = 2.5 eV on Fe: Fe, majority 1.00 × 3, 0.99, 0.98 and minority 0.29, 0.27, 0.09 × 2, 0.07.", "The electrons with a U may settle in several states, and this is the lowest that a search found in this cell.", "The crystal comes out as a metal with its U, which suits insulators: a U favours moments, and an order of charges or orbitals that would open a gap can be missed."]}, "run_times": {"relaxation_and_ground_state": ["The learned potential PET-OMat, first guess at the structure, which DFT may not use (15 atoms): 12 s on 4 vCPUs (AMD EPYC).", "r²SCAN+U single point, 11 runs: from 10 s (30 atoms, 25 k-points, spin-polarised, light settings) to 71 s (15 atoms, 4×4×4 k-mesh, spin-polarised) on 4 vCPUs (Intel Xeon), summing to 6.4 min.", "r²SCAN+U single point, 12 runs (spin-polarised): from 5 s (15 atoms, 6×6×6 k-mesh, light settings) to 32 s (30 atoms, 392 k-points) on 16 vCPUs, summing to 3.2 min.", "r²SCAN+U search for the lowest filling of the orbitals, 3 runs (16 k-points, spin-polarised, light settings): from 17 s (30 atoms) to 1.7 min (15 atoms) on 4 vCPUs (Intel Xeon), summing to 2.6 min.", "r²SCAN+U relaxation, 3 runs (spin-polarised): from 23 s (15 atoms, 320 k-points, 6 steps) to 31 s (30 atoms, 196 k-points, 9 steps) on 16 vCPUs, summing to 82 s.", "r²SCAN+U single point (15 atoms, 4×4×4 k-mesh, spin-polarised): 55 s on 4 vCPUs (Intel Xeon).", "r²SCAN+U single point with band energies (30 atoms, 392 k-points, bands at 98 k-points, spin-polarised): 40 s on 16 vCPUs (Intel Xeon).", "Together these used 2.1 vCPU-hours."]}}